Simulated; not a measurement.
{"formula": "CaFe2PN", "space_group": "Cmcm", "property": "phonon spectrum", "method": {"name": "harmonic phonons by finite displacements in r²SCAN", "program": "The DFT code for the forces and phonopy 4.13 for the interpolation, with our own scripts for the force constants and sums", "known_error": "In our tests on crystals that r²SCAN makes magnetic metals, the highest optical frequency at Γ, without any longitudinal shift, was typically 4% from the measured one and at worst 19% (12 crystals), but it gave a stable ferromagnet (hcp Co) a large imaginary mode in two programs."}, "notes": ["The force constants are from frozen waves at 6 distinct wavevectors, on a superlattice that is at least 7 Å across.", "The electrons are smeared by 0.15 eV, which weakens any anomaly that comes from the Fermi surface.", "On a superlattice under 10 Å across the displacements may be off by 5% or more, since it has few of the long waves on which they rest.", "The sums over the modes are given whether or not the crystal survives to each temperature, and leave out anharmonicity, thermal expansion, the electrons' part and the spins' part.", "The k-points can move a metal's low modes far: in our tests a denser mesh raised one by half in one metal, and made a large imaginary one real in another.", "An instability that the Fermi surface causes between the calculated wavevectors could be missed, as could a weak one to a uniform strain.", "The Debye temperature is that of a Debye spectrum with the same mean frequency, and can lie far from the usual one, which rests on the sound waves.", "The dispersion's lines are in the reciprocal axes of the conventional cell, and run from Γ up to the wave that doubles the primitive cell. A point with * is interpolated, which is least sure for the lowest branches, and can make a real mode imaginary. On a superlattice under 10 Å across, a low mode with * can be off by half or more, as one was in our test of HfVGe.", "Wavevectors q are in the reciprocal axes of the conventional cell.", "The remaining notes are on the crystal's structure and ground state.", "r²SCAN can give a metal moments that are too large, or that the real one lacks, and can choose the wrong order.", "r²SCAN puts the magnetic metals Cr, Fe and Co too low in energy beside many of their compounds, so this crystal's energy above the hull may be too high."], "caution": "Some of these results are doubtful; see the notes after them.", "structure": {"cell": {"a": 3.543, "b": 10.792, "c": 6.945}, "sites": [["Ca", "4c", 0, 0.4624, 0.25], ["Fe", "8f", 0, 0.1661, 0.051], ["P", "4c", 0, 0.7346, 0.25], ["N", "4a", 0, 0, 0]], "relaxed_in": "r²SCAN", "starting_structure": "a calculated one from the Alexandria database"}, "values": {"has_imaginary_modes": false, "highest_frequency_cm-1": 773, "optical_frequencies_at_gamma_cm-1": [161, 166, 191, 191, 204, 204, 204, 209, 226, 226, 240, 245, 247, 298, 319, 321, 334, 338, 348, 364, 366, 376, 388, 391, 434, 751, 765], "frequencies_at_zone_boundary_cm-1": {"q = (0, 0, 1/2)": [97, 97, 102, 102, 152, 152, 202, 202, 205, 205, 219, 219, 222, 222, 244, 244, 313, 313, 326, 326, 340, 340, 368, 368, 389, 389, 414, 414, 758, 758], "q = (1, 0, 0)": [107, 111, 132, 140, 178, 182, 185, 186, 204, 210, 216, 218, 221, 241, 252, 252, 265, 317, 318, 341, 346, 347, 362, 368, 376, 380, 386, 440, 756, 773], "q = (1/2, 1/2, 0)": [119, 140, 145, 158, 179, 190, 194, 196, 203, 204, 205, 215, 224, 247, 254, 265, 296, 297, 298, 318, 363, 369, 370, 375, 377, 387, 410, 419, 757, 767], "q = (1/2, 1/2, 1/2)": [132, 132, 153, 153, 183, 183, 193, 193, 210, 210, 218, 218, 232, 232, 250, 250, 293, 293, 308, 308, 363, 363, 382, 382, 398, 398, 402, 402, 761, 761], "q = (1, 0, 1/2)": [138, 138, 138, 138, 167, 167, 174, 174, 218, 218, 226, 226, 234, 234, 247, 247, 272, 272, 323, 323, 344, 344, 372, 372, 383, 383, 418, 418, 761, 761]}, "dispersion_cm-1": {"(ζ, 0, 0)": {"ζ = 0": [0, 0, 0, 161, 166, 191, 191, 204, 204, 204, 209, 226, 226, 240, 245, 247, 297, 319, 321, 334, 338, 348, 364, 366, 376, 388, 391, 434, 751, 765], "ζ = 1/2*": [121, 138, 140, 167, 179, 186, 193, 195, 195, 205, 207, 224, 226, 238, 254, 270, 296, 297, 298, 315, 364, 369, 370, 377, 377, 385, 410, 419, 757, 767], "ζ = 1": [107, 111, 132, 140, 178, 182, 185, 186, 204, 210, 216, 218, 221, 241, 252, 252, 265, 317, 318, 341, 346, 347, 362, 368, 376, 380, 386, 440, 756, 773]}, "(0, ζ, 0)": {"ζ = 0": [0, 0, 0, 161, 166, 191, 191, 204, 204, 204, 209, 226, 226, 240, 245, 247, 297, 319, 321, 334, 338, 348, 364, 366, 376, 388, 391, 434, 751, 765], "ζ = 1/2*": [62, 62, 110, 167, 169, 171, 182, 188, 202, 212, 216, 219, 232, 240, 248, 256, 286, 305, 326, 336, 342, 348, 366, 371, 377, 377, 389, 437, 753, 769], "ζ = 1": [107, 111, 132, 140, 178, 182, 185, 186, 204, 210, 216, 218, 221, 241, 252, 252, 265, 317, 318, 341, 346, 347, 362, 368, 376, 380, 386, 440, 756, 773]}, "(0, 0, ζ)": {"ζ = 0": [0, 0, 0, 161, 166, 191, 191, 204, 204, 204, 209, 226, 226, 240, 245, 247, 297, 319, 321, 334, 338, 348, 364, 366, 376, 388, 391, 434, 751, 765], "ζ = 1/4*": [50, 53, 81, 139, 143, 197, 199, 199, 206, 209, 210, 213, 227, 230, 243, 246, 306, 318, 323, 328, 338, 345, 366, 368, 388, 390, 391, 430, 753, 763], "ζ = 1/2": [97, 97, 102, 102, 152, 152, 202, 202, 205, 205, 219, 219, 222, 222, 244, 244, 313, 313, 326, 326, 340, 340, 368, 368, 389, 389, 414, 414, 758, 758]}}, "density_of_states": {"bin_width_cm-1": 40, "percent_of_modes": [0, 1, 3, 9, 14, 19, 8, 10, 7, 17, 5, 0, 0, 0, 0, 0, 0, 0, 3, 3]}, "mean_frequency_cm-1": 295, "mean_frequency_by_element_cm-1": {"Ca": 223, "Fe": 227, "P": 309, "N": 489}, "debye_temperature_of_the_mean_frequency_K": 566, "widest_gap_cm-1": 311, "branch_groups": [{"branches": 28, "range_cm-1": [0, 440], "kinetic_energy_percent": {"Fe": 42, "Ca": 21, "P": 21, "N": 15}}, {"branches": 2, "range_cm-1": [751, 773], "kinetic_energy_percent": {"N": 91}}], "zero_point_energy_meV_per_atom": 54.9, "vibrational_free_energy_meV_per_atom": {"50 K": 55, "100 K": 54, "200 K": 44, "298 K": 26, "600 K": -67, "1000 K": -249}, "vibrational_entropy_J_per_K_mol_atoms": {"50 K": 0.7, "100 K": 4.3, "200 K": 13.6, "298 K": 21.3, "600 K": 37.1, "1000 K": 49.4}, "isochoric_heat_capacity_J_per_K_mol_atoms": {"50 K": 2.2, "100 K": 9.0, "200 K": 17.5, "298 K": 20.8, "600 K": 23.7, "1000 K": 24.5}, "isochoric_specific_heat_at_298_K_J_per_g_K": 0.528, "mean_on_site_force_constant_N_per_m": {"Ca": 123, "Fe": 203, "P": 186, "N": 227}, "rms_displacement_along_one_axis_at_298_K_Å": {"Ca": 0.071, "Fe": 0.067, "P": 0.067, "N": 0.071}, "rms_displacement_along_one_axis_at_0_K_Å": {"Ca": 0.045, "Fe": 0.04, "P": 0.045, "N": 0.054}, "rms_displacement_by_axis_at_298_K_Å": {"Ca": {"a": 0.07, "b": 0.072, "c": 0.071}, "Fe": {"a": 0.075, "b": 0.061, "c": 0.063}, "P": {"a": 0.066, "b": 0.066, "c": 0.068}, "N": {"a": 0.078, "b": 0.062, "c": 0.074}}}, "ground_state": {"method": "r²SCAN", "program": "dft", "energy_above_hull_meV_per_atom": 5, "magnetic_order": "antiferromagnetic"}, "notes_on_the_results": {"notes": ["The zone's boundary is listed only where a wave doubles the cell. The softest mode there has 59% of its kinetic energy on Fe, 21% on Ca and 13% on P, and moves the atoms mostly along b.", "It's calculated as a metal, without LO–TO splitting, so if the real crystal has a gap, the top of each band of modes may be too low.", "The forces are those of its calculated antiferromagnetic order at 0 K.", "The remaining notes are on the crystal's structure and ground state.", "The ground state's bands, in r²SCAN, touch or overlap only slightly, and that functional can close a real gap."]}, "run_times": {"this_property": ["r²SCAN single point, 48 runs (spin-polarised): from 85 s (20 atoms, 256 k-points) to 20 min (40 atoms, 128 k-points) on 16 vCPUs, summing to 8.3 h.", "phonopy, phonon spectrum and thermal properties from given force constants (10 atoms): 2 s on 4 vCPUs (AMD EPYC).", "phonopy, phonon density of states from given force constants (10 atoms): 2 s on 4 vCPUs (AMD EPYC).", "phonopy, phonon dispersion from given force constants (10 atoms): 1 s on 4 vCPUs (AMD EPYC).", "Together these used 132 vCPU-hours."]}}